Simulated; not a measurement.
{"material": "amorphous Sn₆₀Ga₃₁W₉ oxide", "nominal_atomic_percent": {"Ga": 10.56, "O": 65.93, "Sn": 20.44, "W": 3.07}, "how_its_cells_were_made": "The learned potential PET-MAD-S 1.6 cooled 6 melts of about 98 atoms (starting temperature 3200 to 4000 K) at 71 to 88 K/ps, with its pressure corrected to DFT's, to 45% of their starting temperature, and then to 300 K in a few ps. VASP, in r²SCAN+rVV10 without spin, then relaxed each glass's atoms and volume at 0 K. Springs kept the hot anions from pairing. So fast a quench leaves more disorder than a real glass has, and the composition may really crystallise or unmix.", "cell": "Number 4 of 6. One cell's values scatter about the glass's.", "atoms_in_the_cell": {"Ga": 12, "O": 67, "Sn": 20, "W": 3}, "structure": {"method": "A learned potential's quench, last relaxed in r²SCAN+rVV10 by our DFT code.", "cubic_cell_side_angstrom": 10.824, "positions_angstrom": {"Ga": [[3.77, 9.21, 1.81], [2.73, 4.06, 2.84], [10.36, 4.15, 3.43], [3.66, 4.86, 5.68], [8.32, 4.0, 1.45], [3.35, 1.47, 0.53], [10.29, 5.59, 9.9], [8.19, 7.06, 0.87], [2.14, 0.36, 3.39], [10.04, 9.32, 1.91], [10.11, 0.41, 4.09], [5.87, 8.37, 10.31]], "O": [[6.76, 3.23, 4.43], [2.35, 4.04, 4.71], [5.9, 9.53, 8.84], [0.98, 4.86, 2.52], [8.42, 2.89, 10.69], [0.47, 4.04, 10.13], [1.1, 10.34, 8.86], [7.75, 8.53, 7.07], [7.1, 7.24, 4.3], [1.59, 8.67, 5.87], [5.68, 6.65, 7.94], [5.34, 1.03, 3.64], [10.59, 7.56, 2.52], [9.41, 10.43, 7.65], [7.5, 2.1, 2.07], [2.32, 2.61, 1.78], [3.39, 9.83, 4.06], [8.28, 8.53, 1.93], [10.28, 9.07, 0.07], [2.96, 6.48, 6.19], [3.55, 4.59, 9.87], [4.47, 3.57, 3.33], [9.13, 0.03, 2.5], [3.57, 4.01, 7.33], [4.09, 0.41, 7.22], [5.53, 9.37, 1.1], [4.52, 7.91, 3.03], [6.33, 3.71, 7.47], [8.83, 3.02, 7.26], [8.98, 5.19, 8.62], [6.58, 9.85, 4.38], [10.45, 7.81, 8.63], [5.23, 5.66, 5.12], [6.42, 1.67, 9.0], [8.6, 1.07, 5.12], [10.52, 3.75, 5.23], [6.51, 6.77, 1.62], [2.42, 7.81, 8.67], [4.9, 8.67, 5.98], [6.26, 4.62, 10.06], [0.77, 5.2, 7.82], [1.35, 2.35, 7.48], [4.14, 0.39, 9.98], [3.36, 5.52, 1.78], [2.32, 8.39, 0.95], [7.66, 7.8, 10.04], [0.65, 1.68, 3.67], [2.16, 2.12, 10.09], [9.56, 9.43, 4.79], [0.78, 6.59, 10.76], [9.95, 3.1, 1.93], [9.02, 5.52, 0.5], [0.28, 0.72, 6.03], [7.89, 5.49, 5.96], [0.68, 9.92, 3.28], [6.43, 4.37, 2.06], [10.59, 6.68, 5.85], [10.19, 1.74, 9.04], [8.72, 4.97, 3.14], [4.99, 2.17, 1.05], [8.05, 10.59, 10.27], [10.73, 0.84, 0.61], [6.46, 0.6, 6.53], [2.99, 1.29, 4.86], [3.02, 0.1, 1.74], [4.68, 7.02, 10.38], [1.97, 7.17, 3.71]], "Sn": [[7.71, 3.54, 8.98], [6.44, 7.21, 6.27], [4.73, 10.76, 5.29], [8.02, 10.08, 5.85], [5.11, 5.54, 0.78], [1.28, 7.15, 7.21], [6.48, 8.52, 2.84], [1.54, 6.67, 1.8], [6.99, 5.22, 4.08], [0.25, 8.15, 4.43], [0.65, 2.62, 0.67], [7.36, 2.4, 6.09], [1.18, 8.48, 10.01], [3.41, 7.95, 4.85], [8.91, 9.12, 9.18], [9.71, 4.98, 6.69], [1.39, 2.38, 5.45], [2.03, 3.76, 8.81], [8.75, 1.02, 0.78], [4.97, 4.96, 8.51]], "W": [[5.26, 0.37, 8.63], [0.15, 0.7, 7.93], [5.74, 2.45, 2.65]]}}, "density": {"method": "The volume that VASP's r²SCAN+rVV10 gave after the learned potential's quench.", "known_error": "It was 4% from the measured density (root mean square) in 45 oxide glasses and dense films.", "g_per_cm3": 6.33}, "thermal_conductivity": {"method": "Calculated by the harmonic theory of Allen and Feldman, in r²SCAN+rVV10 without spin, by our plane-wave PAW DFT code. That relaxed the cell's atoms again at its volume, to 0.003 eV/Å, and found its force constants by perturbation theory, at 500 eV and Γ. They were interpolated to 4×4×4 wavevectors, with the long-ranged forces of the Born charges. A mode's diffusivity sums its couplings to the others by the heat flux, and we gave that sum's delta function a Gaussian's standard deviation of 1.1 meV, which is four spacings of the lower half of the modes. The modes have Bose–Einstein statistics, and the structure is frozen at every temperature. Anharmonicity, the long free paths of sound waves, any electrons' heat and a film's interfaces are left out.", "known_error": "It usually reads low, and it failed its check on films. For about 55 bulk oxide glasses at room temperature, it gave a median 0.8 of the measured value, and 0.65 to 1.1 for eight in ten. About a quarter of those were measured as diffusivities, which we multiplied by our own heat capacities. For 19 oxide and nitride films the median was 0.8 too, but that range was 0.5 to 1.6, and it predicted the changes between one laboratory's films no better than assuming none. In–Zn and In–Ga–Zn oxides read 0.45 to 0.75, and no oxide of Hf or Zr could be checked. Other temperatures are nearly unchecked, and the cold values can be much lower still, as Si₃N₄'s was at 100 K.", "at_300_k_w_per_m_k": 0.78, "along_x_y_and_z_at_300_k_w_per_m_k": [0.775, 0.741, 0.825], "by_temperature_w_per_m_k": {"100 K": 0.415, "150 K": 0.559, "200 K": 0.659, "250 K": 0.73, "300 K": 0.78, "400 K": 0.843, "500 K": 0.877, "600 K": 0.898}}, "dielectric_response": {"method": "Perturbation theory in r²SCAN+rVV10 by our DFT code, on a shifted 2×2×2 mesh, with the ions' part from the harmonic modes at Γ. One soft mode can dominate that part in a cell.", "known_error": "These weren't themselves checked against measurements. In 356 oxide cells both constants were a median 2% above those of a method in VASP, whose static constant erred by about 25% against measured oxides. That one was 1.6 to 1.8 times too high for five of nine films with much La or Zr, and only 0.4 to 0.6 of the four highest measured constants, those of Nb₂O₅, SrTa₂O₆, LaLuO₃ and a bismuth borate.", "electronic_dielectric_constant": 4.12, "static_dielectric_constant": 16.0, "mean_born_charges_e": {"Ga": 3.18, "O": -2.04, "Sn": 4.15, "W": 5.21}}, "run_times": ["r²SCAN+rVV10 relaxation, perturbation theory with a field and Allen–Feldman sums in our DFT code (102 atoms): 705 s on 16 vCPUs (AMD EPYC)."]}